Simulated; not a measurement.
{"formula": "Ti3NbO8", "space_group": "P2/m", "property": "Bader charges", "method": {"name": "r²SCAN+U (U = 1.4 eV on Ti), with Bader's analysis of the density", "program": "our DFT code", "known_error": "In our tests on over 100 crystals, our DFT code's and VASP's mean charges of an element differed by 0.01 e in the median, and by about 0.3 e at most, in perchlorates, where our DFT code's match a calculation with all the electrons."}, "notes": ["A Bader charge is not an oxidation state: in a salt it's usually smaller, and in an alloy it also counts how the atoms share the space.", "Our own script averages the atoms' charges, and gives any maximum of the density on a bond between two like atoms of a non-metal or metalloid to those atoms.", "Electrons between the atoms, as in an electride, count as an atom's unless the density has a maximum there.", "The remaining notes are on the crystal's structure and ground state.", "r²SCAN+U can choose the wrong magnetic order, or give one to a crystal that really has none."], "caution": "The crystal's structure or ground state is in some doubt; see the notes after the results.", "structure": {"cell": {"a": 4.66, "b": 2.983, "c": 9.328, "beta": 90.57}, "sites": [["Ti", "1a", 0, 0, 0], ["Ti", "2n", 0.496, 0.5, 0.759], ["Nb", "1c", 0, 0, 0.5], ["O", "2m", 0.2992, 0, 0.6553], ["O", "2m", 0.3103, 0, 0.1498], ["O", "2n", 0.1906, 0.5, 0.903], ["O", "2n", 0.2102, 0.5, 0.3974]], "relaxed_in": "r²SCAN+U (U = 1.4 eV on Ti)", "starting_structure": "a calculated one from the Materials Project"}, "values": {"mean_charges_e": {"Ti": 2.38, "Nb": 2.7, "O": -1.23}, "mean_basin_volumes_Å3": {"Ti": 7.0, "Nb": 9.5, "O": 12.4}}, "ground_state": {"method": "r²SCAN+U", "program": "our DFT code", "energy_above_hull_meV_per_atom": 17, "magnetic_order": "ferromagnetic", "kind_of_order_is_decided_in_this_method": false}, "notes_on_the_results": {"notes": ["The remaining notes are on the crystal's structure and ground state.", "Another structure of this formula, one from the Materials Project in space group C2/m, lies 10 meV per atom below the crystal.", "The magnetic order is undecided, since the lowest states are too close to rank with confidence.", "The ground state's Fermi level lies about 0.6 eV above a gap of about 2.1 eV, with 1 electron between them for every 12 atoms.", "The crystal comes out as a metal with its U, which suits insulators: a U favours moments, and an order of charges or orbitals that would open a gap can be missed."]}, "run_times": {"this_property": ["Our DFT code, r²SCAN+U single point with Bader charges (12 atoms, 672 k-points, spin-polarised): 48 s on 16 vCPUs (AMD EPYC)."]}}